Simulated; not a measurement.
{"formula": "Bi2Te3", "space_group": "C2/m", "property": "surface energy and band edges", "of": {"face": "(0 0 1)", "termination": "2 Te, with Bi at 1.54 Å beneath it as cut"}, "method": {"name": "r²SCAN+rVV10 on a slab, with HSE06 for the band edges that are marked so", "program": "dft", "known_error": "In our tests on ten faces, ionisation energies were on average 0.4 eV off in HSE06 and 0.8 in r²SCAN, and up to 1.1 and 1.7 too low (MgO), and seven faces' affinities 0.3 and 0.4 eV off on average, and up to 0.9 and 1.2; the surface energy is untested."}, "notes": ["Layers, chains or molecules can stay where the learned potential left them, with forces under the limit, so the outer atoms' moves are unsure.", "The cut breaks no bond between nearest neighbours.", "The slab is bare and stoichiometric. A learned potential (PET-OMat) chose its cut and starting positions, from which r²SCAN+rVV10 relaxed it, with its middle held. A reconstruction may have been missed.", "The remaining notes are on the crystal's structure and ground state.", "Without spin–orbit coupling, the gap in r²SCAN+rVV10 of a compound of Pb, Bi or Po can be far wider than the real one, as it is in PbTe and Bi₂Te₃.", "With spin–orbit coupling a gap in r²SCAN+rVV10 is usually too narrow, so it needn't be nearer the real one than the gap without."], "caution": "Some of these results are doubtful; see the notes after them.", "values": {"surface_energy_J_per_m2": 0.16, "ionisation_energy_eV": 5.17, "electron_affinity_eV": 4.83, "ionisation_energy_hse06_eV": 5.31, "electron_affinity_hse06_eV": 4.77, "gap_at_face_eV": 0.34, "tensile_surface_stress_averaged_over_directions_N_per_m": 0.2, "outer_atoms_move_out_from_slab_middle_A": {"Te": {"least": -0.04, "greatest": 0.12}}}, "measured": ["Measured on Bi2Te3 (R-3m): electron affinity 5.2 eV.", "Measured on Bi2Te3 (R-3m): ionisation energy 5.3 eV (photoemission threshold)."], "structure": {"cell": {"a": 15.743, "b": 4.322, "c": 10.221, "beta": 94.42}, "sites": [["Bi", "4i", 0.0225, 0, 0.2891], ["Bi", "4i", 0.2319, 0, 0.6937], ["Te", "4i", 0.1737, 0, 0.1364], ["Te", "4i", 0.3641, 0, 0.5049], ["Te", "4i", 0.4288, 0, 0.1387]], "relaxed_in": "r²SCAN+rVV10", "starting_structure": "a calculated one from the Materials Cloud three-dimensional crystals database, as copied in the data set Massive Atomic Diversity", "slab": {"atoms": 30, "thickness_A": 30.6, "surface_cell": {"a": 4.32, "b": 8.16, "gamma": 105.4}}}, "ground_state": {"method": "r²SCAN+rVV10", "program": "dft", "energy_above_hull_meV_per_atom": 66, "magnetic_order": "none"}, "notes_on_the_results": {"notes": ["The values leave out spin–orbit coupling, which takes the crystal's gap from 0.34 to 0.00 eV, and can move both band edges. If it inverts the bands, the real face may have states that cross the gap.", "The remaining notes are on the crystal's structure and ground state.", "The crystal lies 66 meV per atom above another structure of this formula, a measured one (COD 9012064) in space group R-3m."]}, "run_times": {"this_property": ["The learned potential PET-OMat, first guess at the structure, which DFT may not use (10 atoms): 12 s on 4 vCPUs (AMD EPYC).", "The learned potential PET-OMat, screening and relaxations of candidate slabs (at most 128 atoms, 16 faces): 7.1 min on 16 vCPUs (AMD EPYC).", "r²SCAN+rVV10 relaxation in a fixed cell, 2 runs (18 k-points, cell with vacuum): 23 s (30 atoms, 2 steps) and 46 s (20 atoms, 8 steps) on 16 vCPUs (AMD EPYC).", "r²SCAN+rVV10 single point, 3 runs: from 9 s (10 atoms, 112 k-points) to 29 s (30 atoms, 28 k-points, cell with vacuum) on 16 vCPUs (AMD EPYC), summing to 54 s.", "r²SCAN+rVV10 single point (20 atoms, 8 k-points, cell with vacuum): 21 s on 4 vCPUs (AMD EPYC).", "r²SCAN+rVV10 single point with band energies (30 atoms, 28 k-points, bands at 35 k-points, cell with vacuum): 56 s on 16 vCPUs (AMD EPYC).", "r²SCAN+rVV10 single point with band energies, 2 runs (10 atoms, 60 k-points, bands at 1 k-point): 10 s each on 4 vCPUs (AMD EPYC).", "HSE06 single point with band energies (10 atoms, 60 k-points, bands at 7 k-points): 42 s on 16 vCPUs (AMD EPYC).", "HSE06 single point (20 atoms, 8 k-points, cell with vacuum): 6.6 min on 16 vCPUs (AMD EPYC).", "Together these used 4.7 vCPU-hours."]}}